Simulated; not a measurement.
{"formula": "CsKPdF6", "space_group": "P3m1", "property": "orbital make-up of the electronic states", "method": {"name": "r²SCAN, with Löwdin's projections of the states", "program": "our DFT code", "known_error": "In our tests on 61 crystals, our DFT code and VASP agreed within 0.05 eV on a centre and 1 point on a share nine times in ten, but another choice of orbitals often changes a share by 10 to 60% of itself, and typically moves a centre by 0.1 eV, or by 0.3 for an early metal's d and 0.7 for a metal's p."}, "notes": ["Our DFT code projects the states on free atoms' orbitals, made orthogonal by Löwdin's method, and our own script averages over energy, so counts and shares are approximate.", "A shell's centre is the mean energy of the middle 80% of its filled states, over all its element's atoms, and its marks are the means around their 10% and 90% points. Its count includes its share of the bonds, so a formally empty shell has one too.", "What a shell has below the lowest energy that is counted, as in the 2s bands of N, O and F, is left out, so its count can be short.", "Energies are from the valence-band top, and states are counted down to −12 eV, or −17 for Cs 5p and K 3p. A shell may have gaps between its marks, so its centre is a mean and needn't be a level. Weight in a distant band can pull a mark far out, and the centre too.", "The shares of the highest filled and the lowest empty state are means over any states that are degenerate with them. Those within 0.3 eV can differ, since a flatter band nearby can outweigh that state.", "The rest of the states lies in shells that aren't named, such as most elements' outer s, or in no orbital, as between the atoms. Most metals' empty p shells aren't projected on, so their neighbours' counts and shares take in part of that weight.", "The empty d shell of Cs isn't projected on, so the other atoms' shares take in part of that weight.", "These states are calculated without spin–orbit coupling, which would split Cs 5p.", "The remaining notes are on the crystal's structure and ground state.", "In our tests on compounds of Rh, Ir, Pd, Pt or Au with oxygen or a halogen, the gap in r²SCAN was typically 30 to 50% narrower than HSE06's, which may itself be too wide."], "values": {"filled_shells": {"Cs 5p": {"electrons_per_atom": 5.9, "centre_eV": -4.54, "lower_mark_eV": -5.4, "upper_mark_eV": -2.9}, "K 3p": {"electrons_per_atom": 6.0, "centre_eV": -10.6, "lower_mark_eV": -10.6, "upper_mark_eV": -10.6}, "Pd 4d": {"electrons_per_atom": 7.5, "centre_eV": -3.15, "lower_mark_eV": -5.5, "upper_mark_eV": -0.1}, "F 2p": {"electrons_per_atom": 5.6, "centre_eV": -2.32, "lower_mark_eV": -4.8, "upper_mark_eV": -0.8}}, "shares_within_0.3_eV_of_the_valence_band_top_percent": {"F 2p": 53, "Pd 4d": 44, "the rest": 3}, "shares_within_0.3_eV_of_the_conduction_band_bottom_percent": {"Pd 4d": 50, "F 2p": 45, "the rest": 5}, "shares_of_the_highest_filled_state_percent": {"F 2p": 55, "Pd 4d": 43, "the rest": 2}, "shares_of_the_lowest_empty_state_percent": {"Pd 4d": 51, "F 2p": 43, "the rest": 6}}, "structure": {"cell": {"a": 5.977, "c": 5.056}, "sites": [["Cs", "1a", 0, 0, 0], ["K", "1b", "1/3", "2/3", 0.4691], ["Pd", "1c", "2/3", "1/3", 0.6808], ["F", "3d", 0.511, 0.489, 0.8887], ["F", "3d", 0.8205, 0.1795, 0.4696]], "relaxed_in": "r²SCAN", "starting_structure": "a calculated one from the Alexandria database"}, "ground_state": {"method": "r²SCAN", "program": "our DFT code", "energy_above_hull_meV_per_atom": 21, "magnetic_order": "none"}, "notes_on_the_results": {"notes": ["The highest energy at which Cs 5p holds most of the states is −4.53 eV, with no empty range between that and the next filled states. The highest energy at which K 3p holds most of the states is −10.53 eV, and the next band begins 4.80 eV above that."]}, "run_times": {"this_property": ["Our DFT code, r²SCAN single point with density of states (9 atoms, 5×5×5 k-mesh, 11×11×11 k-mesh for the density of states): 19 s on 16 vCPUs (Intel Xeon)."]}}